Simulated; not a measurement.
{"formula": "AlNbVO6", "space_group": "P4_2nm", "property": "phonon spectrum", "method": {"name": "harmonic phonons by finite displacements in r²SCAN+U", "program": "Our DFT code for the forces and phonopy 4.13 for the interpolation, with our own scripts for the force constants and sums", "known_error": "In our tests of r²SCAN, 11 of 136 crystals with a measured structure had an imaginary mode, and in 7 crystals whose lowest mode was at 20i to 73i cm⁻¹, VASP's lay within 9 cm⁻¹ of it."}, "notes": ["The force constants are from frozen waves at 6 distinct wavevectors, on a superlattice that is at least 9 Å across.", "The LO–TO splitting is from Born charges and ε∞ found by perturbation theory in our DFT code with PBEsol+U, on the crystal as relaxed in PBEsol+U, with a U of 2.4 eV on V, so the longitudinal modes and the highest frequency are less sure than the rest.", "The zone's boundary is listed only where a wave doubles the cell.", "The dispersion's lines are in the reciprocal axes of the conventional cell, and run from Γ up to the wave that doubles the primitive cell. A point with * is interpolated, which is least sure for the lowest branches, and can make a real mode imaginary. At ζ = 0 the longitudinal modes have their shift for that direction. On a superlattice under 10 Å across, a low mode with * can be off by half or more, as one was in our test of HfVGe.", "A negative frequency is an imaginary one.", "The remaining notes are on the crystal's structure and ground state.", "r²SCAN+U can choose the wrong magnetic order, or give one to a crystal that really has none.", "A U can give moments to a compound with one d electron that really has none, as it does the metal SrVO₃, and VO₂, whose ions really pair."], "caution": "Some of these results are doubtful; see the notes after them.", "values": {"has_imaginary_modes": true, "most_imaginary_frequency_cm-1": -136, "most_imaginary_at": "Γ", "highest_frequency_cm-1": 849, "optical_frequencies_at_gamma_cm-1": [-136, -136, 158, 161, 161, 180, 205, 205, 233, 270, 273, 290, 290, 294, 302, 302, 332, 332, 354, 381, 381, 388, 388, 391, 397, 413, 439, 439, 447, 447, 455, 463, 469, 469, 490, 508, 508, 509, 530, 543, 543, 551, 609, 617, 669, 669, 689, 715, 767, 814, 849], "frequencies_at_zone_boundary_cm-1": {"Z": [-134, -134, 87, 87, 121, 121, 170, 170, 183, 183, 221, 221, 261, 261, 265, 265, 300, 300, 336, 336, 345, 345, 376, 376, 406, 406, 433, 433, 438, 438, 443, 443, 448, 448, 470, 470, 502, 502, 509, 509, 539, 539, 540, 540, 612, 612, 668, 668, 676, 676, 777, 777, 836, 836], "M": [-117, -117, 108, 108, 135, 135, 171, 171, 216, 216, 273, 273, 277, 277, 312, 312, 318, 318, 325, 325, 334, 334, 343, 343, 363, 363, 380, 380, 393, 393, 438, 438, 458, 458, 474, 474, 484, 484, 485, 485, 501, 501, 516, 516, 578, 578, 683, 683, 698, 698, 776, 776, 827, 827], "A": [-115, -115, 112, 112, 167, 167, 186, 206, 252, 252, 252, 255, 255, 273, 276, 276, 295, 295, 308, 316, 321, 331, 340, 343, 356, 356, 367, 416, 433, 433, 452, 457, 457, 462, 462, 468, 468, 480, 484, 484, 485, 514, 526, 526, 572, 572, 678, 681, 681, 724, 762, 785, 813, 838], "X": [14, 14, 158, 158, 186, 186, 197, 197, 203, 203, 232, 232, 268, 268, 291, 291, 297, 297, 300, 300, 353, 353, 361, 361, 390, 390, 412, 412, 414, 414, 427, 427, 451, 451, 480, 480, 485, 485, 514, 514, 532, 532, 556, 556, 596, 596, 663, 663, 717, 717, 770, 770, 843, 843], "R": [39, 39, 152, 152, 178, 178, 204, 204, 210, 210, 241, 241, 255, 255, 286, 286, 296, 296, 316, 316, 347, 347, 355, 355, 378, 378, 411, 411, 415, 415, 430, 430, 444, 444, 490, 490, 496, 496, 516, 516, 529, 529, 557, 557, 603, 603, 653, 653, 711, 711, 788, 788, 830, 830]}, "dispersion_cm-1": {"(ζ, 0, 0)": {"ζ = 0": [-136, 0, 0, 0, 28, 158, 161, 180, 204, 205, 233, 270, 270, 273, 290, 294, 300, 302, 330, 332, 354, 355, 381, 387, 388, 391, 397, 412, 413, 439, 439, 447, 455, 459, 463, 469, 488, 490, 508, 509, 520, 530, 543, 551, 609, 617, 633, 669, 689, 715, 767, 814, 814, 849], "ζ = 1/4*": [-57, 44, 101, 116, 144, 156, 176, 190, 190, 201, 241, 248, 251, 265, 284, 294, 296, 320, 323, 327, 345, 369, 371, 384, 387, 387, 391, 393, 425, 432, 436, 447, 449, 453, 469, 470, 486, 486, 508, 513, 522, 535, 549, 556, 601, 606, 649, 663, 712, 713, 756, 801, 828, 849], "ζ = 1/2": [14, 14, 158, 158, 186, 186, 197, 197, 203, 203, 232, 232, 268, 268, 291, 291, 297, 297, 300, 300, 353, 353, 361, 361, 390, 390, 412, 412, 414, 414, 427, 427, 451, 451, 480, 480, 485, 485, 514, 514, 532, 532, 556, 556, 596, 596, 663, 663, 717, 717, 770, 770, 843, 843]}, "(ζ, ζ, 0)": {"ζ = 0": [-136, 0, 0, 0, 28, 158, 161, 180, 204, 205, 233, 270, 270, 273, 290, 294, 300, 302, 330, 332, 354, 355, 381, 387, 388, 391, 397, 412, 413, 439, 439, 447, 455, 459, 463, 469, 488, 490, 508, 509, 520, 530, 543, 551, 609, 617, 633, 669, 689, 715, 767, 814, 814, 849], "ζ = 1/4*": [-98, 37, 101, 114, 159, 187, 194, 197, 198, 224, 232, 242, 249, 258, 280, 296, 308, 318, 323, 332, 335, 351, 356, 370, 383, 386, 394, 396, 405, 411, 436, 444, 459, 465, 469, 470, 483, 484, 492, 517, 521, 536, 542, 550, 564, 604, 648, 675, 705, 718, 762, 797, 833, 846], "ζ = 1/2": [-117, -117, 108, 108, 135, 135, 171, 171, 216, 216, 273, 273, 277, 277, 312, 312, 318, 318, 325, 325, 334, 334, 343, 343, 363, 363, 380, 380, 393, 393, 438, 438, 458, 458, 474, 474, 484, 484, 485, 485, 501, 501, 516, 516, 578, 578, 683, 683, 698, 698, 776, 776, 827, 827]}, "(0, 0, ζ)": {"ζ = 0": [-136, -136, 0, 0, 0, 158, 161, 161, 180, 205, 205, 233, 273, 290, 290, 294, 302, 302, 332, 332, 334, 381, 381, 388, 388, 391, 397, 413, 436, 439, 439, 447, 447, 463, 469, 469, 490, 508, 508, 509, 530, 543, 543, 548, 609, 615, 665, 669, 669, 689, 767, 774, 816, 849], "ζ = 1/4*": [-135, -135, 50, 50, 90, 148, 148, 164, 194, 210, 210, 211, 265, 278, 278, 298, 299, 299, 310, 340, 340, 372, 376, 376, 399, 399, 411, 431, 438, 438, 440, 445, 445, 459, 470, 470, 494, 508, 508, 508, 533, 541, 541, 546, 610, 615, 668, 668, 669, 684, 772, 776, 823, 846], "ζ = 1/2": [-134, -134, 87, 87, 121, 121, 170, 170, 183, 183, 221, 221, 261, 261, 265, 265, 300, 300, 336, 336, 345, 345, 376, 376, 406, 406, 433, 433, 438, 438, 443, 443, 448, 448, 470, 470, 502, 502, 509, 509, 539, 539, 540, 540, 612, 612, 668, 668, 676, 676, 777, 777, 836, 836]}}, "density_of_states": {"bin_width_cm-1": 50, "percent_of_modes": [1, 1, 3, 7, 8, 8, 10, 9, 10, 11, 9, 4, 2, 4, 3, 4, 4], "percent_imaginary": 1.8}, "mean_frequency_cm-1": null, "zero_point_energy_meV_per_atom": null, "vibrational_entropy_J_per_K_mol_atoms": null, "isochoric_heat_capacity_J_per_K_mol_atoms": null}, "structure": {"cell": {"a": 4.53, "c": 8.875}, "sites": [["Al", "2a", 0, 0, 0], ["Nb", "2a", 0, 0, 0.3392], ["V", "2a", 0, 0, 0.6703], ["O", "4c", 0.1903, 0.1903, 0.8354], ["O", "4c", 0.2026, 0.2026, 0.1603], ["O", "4c", 0.2044, 0.2044, 0.4982]], "relaxed_in": "r²SCAN+U (U = 1 eV on V)", "starting_structure": "a calculated one from the Alexandria database"}, "ground_state": {"method": "r²SCAN+U", "program": "our DFT code", "energy_above_hull_meV_per_atom": 36, "magnetic_order": "antiferromagnetic"}, "notes_on_the_results": {"notes": ["There are imaginary modes at 4 of the 6 wavevectors that were calculated. The lowest calculated mode is 136i cm⁻¹ at Γ. It has 44% of its kinetic energy on Nb, 28% on V and 28% on O, and moves the atoms mostly perpendicular to c. So the crystal would distort at 0 K, unless zero-point motion prevents it. Heat can make such a structure stable, which harmonic phonons can't show.", "The optical frequencies at Γ are without the shift of the longitudinal modes, which takes none above the highest.", "The sums over the modes don't count as values, since they need every mode to be real. With every imaginary mode, which is 1.8% of all, taken as a real one of the same size, the sums over the zone give a mean frequency of 410 cm⁻¹, a zero-point energy of 76.2 meV per atom, and at 298 K an entropy of 15.7 and a heat capacity of 17.9 J/(K·mol of atoms). The lowest gap in the spectrum runs from 619 to 633 cm⁻¹.", "The forces are those of its calculated antiferromagnetic order at 0 K."]}, "run_times": {"this_property": ["Our DFT code, r²SCAN+U single point (18 atoms, 128 k-points, spin-polarised): 42 s on 4 vCPUs (AMD EPYC).", "Our DFT code, r²SCAN+U single point, 74 runs (spin-polarised): from 16 s (18 atoms, 128 k-points) to 74 s (36 atoms, 64 k-points) on 16 vCPUs (AMD EPYC), summing to 55 min.", "Our DFT code, PBEsol+U single point, 5 runs (18 atoms, spin-polarised): from 7 s (36 k-points, light settings) to 22 s (192 k-points) on 4 vCPUs (AMD EPYC), summing to 64 s.", "Our DFT code, PBEsol+U search for the lowest filling of the orbitals, 2 runs (18 atoms, 18 k-points, spin-polarised, light settings): 9 to 26 s each on 4 vCPUs (AMD EPYC).", "Our DFT code, PBEsol+U relaxation (18 atoms, 75 k-points, spin-polarised, 6 steps): 14 s on 16 vCPUs (AMD EPYC).", "Our DFT code, PBEsol+U single point with band energies, 3 runs (18 atoms, 192 k-points, spin-polarised): from 15 s (bands at 30 k-points) to 25 s (bands at 89 k-points) on 16 vCPUs (AMD EPYC), summing to 59 s.", "Our DFT code, PBEsol+U DFPT permittivity and Born charges with their ground state (18 atoms, 72 k-points, further k-points of its own for the field's response, spin-polarised): 35 s on 16 vCPUs (AMD EPYC).", "phonopy, phonon spectrum and thermal properties from given force constants (18 atoms): 5 s on 4 vCPUs (Intel Xeon).", "phonopy, phonon density of states from given force constants (18 atoms): 2 s on 4 vCPUs (Intel Xeon).", "phonopy, phonon dispersion from given force constants (18 atoms): 1 s on 4 vCPUs (Intel Xeon).", "Together these used 15 vCPU-hours."]}}